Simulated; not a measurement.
{"material": "amorphous Ge₉Se₅₄Te₃₇", "family": "selector and phase-change alloys", "design": {"base": "Se", "second": "Te", "second_percent": 37, "third": "Ge", "third_percent": 9, "fourth": null, "fourth_percent": 0}, "nominal_atomic_percent": {"Ge": 9.0, "Se": 54.0, "Te": 37.0}, "method": "One cell of this glass, which learned potentials quenched from the melt and DFT then relaxed. One cell's values scatter about the glass's. The melts were cooled under a load, which was chosen to bring six trial glasses near their measured densities. So fast a quench leaves more disorder than a real glass has, and the composition may really crystallise or unmix. The cells were relaxed in r²SCAN+rVV10 at one k-point, without spin, first by VASP and then more tightly by our DFT code, which moved this cell's atoms by up to 0.43 Å. The density, the neighbours, the spectrum and HSE06's levels are our DFT code's, of the cells as it left them. The moduli, the formation energy and any dielectric constant are VASP's, of the cells as VASP had left them. A cell counts as relaxed if no force is over 0.15 eV/Å. A learned potential proposes how the ions follow a strain or a field, and directions in which it slides are pinned. That can leave one cell's modulus a fifth too high. The moduli are Voigt's averages, an upper bound. Neighbours are counted within 0.4 Å of the sum of their covalent radii but not across four-membered rings, and their means are over the atoms. The mean bond length averages each kind of bond's median. The formation energy is from the elements' crystals and molecules, whose runs had their own cutoff and k-meshes, with no correction. The electrons' responses are plain r²SCAN's. The spectrum is our DFT code's, of independent electrons on a 2×2×2 mesh, with the empty bands raised by HSE06's shift. Tauc's line is fitted where α is 100,000 to 400,000 per cm. The index is at 1550 nm, from that spectrum alone. The index leaves out the defects' absorption, below the Tauc gap or under 0.25 eV in r²SCAN. From that cut up to the foot of the range of Tauc's fit, or to 0.2 eV above the cut if that is higher, ε₂ is capped by a curve of Tauc's form, (1 − cut/E)², which is scaled to meet the spectrum there, so that ε₂ falls to zero with no step. That shape is a choice. The cut, and the share of ε₂ that the cap keeps, are the whole glass's. A nearly gapless cell's index can be a fifth from the others'. The gap between a cell's HSE06 levels is left out where its gap at Γ in r²SCAN+rVV10 is under 0.25 eV, as such a cell may have a lower state with spin.", "check_against_measurements": {"summary": "Against measurements on chalcogenide films and glasses, this method's mean error, and its root-mean-square error in a change, were: density 3% low and 4% (32 cases, and 1 with no value); Young's modulus 14% low and 20% (32 cases); index 7% high and 11% (18 cases); dielectric constant κ 4% high and 24% (8 cases, and 2 with no value); Tauc gap 22% low and 29% (27 cases). Over amorphous materials of all sorts, they were 1% high and 2% for 50 bond lengths, and 1% high and 13% for 53 coordination numbers. Between like materials the Tauc gap did no better than predicting no change. There were too few cases to judge dielectric constant κ. No formation energy or thermal conductivity was compared. The check didn't have the cap on the spectrum, or our DFT code's relaxation, spectra and levels, so the errors with those are untested.", "properties": {"density": {"bar": "met", "least_change_taken_as_resolved": "10%"}, "Young's modulus": {"bar": "missed, with an error in a change of 20%, against a bar of 13% and 44% for predicting no change", "least_change_taken_as_resolved": "22%"}, "refractive index": {"bar": "missed, with an error in a change of 11%, against a bar of 3.5% and 22% for predicting no change", "least_change_taken_as_resolved": "13%"}, "mean bond length": {"bar": "missed, with an error in a change of 2.7% among films, against a bar of 2% and 22% for predicting no change", "least_change_taken_as_resolved": "4%"}, "mean coordination number": {"bar": "missed, with an error in a change of 13% (15% among films), against a bar of 10% and 69% for predicting no change", "least_change_taken_as_resolved": "17%"}}, "failed": {"Tauc gap, between like materials": "an error in a change of 29%, against a bar of 9% and 24% for predicting no change"}}, "atoms_in_the_cell": {"Ge": 9, "Se": 54, "Te": 37}, "density_g_per_cm3": 4.898, "youngs_modulus_gpa": null, "mean_coordination": 2.24, "mean_bond_length_angstrom": 2.525, "formation_energy_ev_per_atom": 0.028, "refractive_index": 3.381, "tauc_gap_ev": 1.023, "bulk_modulus_gpa": null, "shear_modulus_gpa": null, "hse06_gap_between_levels_at_gamma_ev": null, "failures": ["It gave no response to a field. As VASP had left it, its gap in r²SCAN is under 0.25 eV, which is too narrow for a finite field."], "structure_from_the_learned_potential": {"cubic_cell_side_angstrom": 14.929, "positions_angstrom": {"Ge": [[11.194, 14.673, 1.617], [4.668, 1.407, 9.926], [3.949, 8.192, 8.888], [0.818, 2.538, 4.683], [3.265, 0.288, 14.618], [4.85, 3.159, 13.012], [1.622, 10.017, 9.819], [10.494, 0.477, 13.187], [13.672, 4.076, 10.418]], "Se": [[3.972, 10.334, 1.018], [8.35, 3.742, 1.131], [0.426, 4.096, 8.748], [14.21, 2.208, 11.786], [8.062, 10.735, 3.549], [5.752, 0.077, 5.4], [9.264, 14.838, 0.259], [4.815, 12.446, 9.594], [3.29, 2.814, 11.266], [10.599, 7.107, 5.474], [4.938, 5.546, 13.274], [1.829, 11.766, 3.63], [13.117, 0.567, 0.496], [6.061, 8.95, 8.357], [3.91, 2.537, 0.174], [7.83, 5.995, 0.682], [13.826, 6.218, 11.463], [5.228, 13.855, 14.717], [1.502, 14.761, 1.217], [3.059, 12.125, 5.623], [11.421, 12.399, 2.184], [2.027, 4.349, 5.668], [5.062, 11.102, 5.001], [1.012, 12.575, 0.528], [12.613, 8.13, 6.112], [6.461, 2.676, 8.954], [12.601, 14.265, 13.492], [3.163, 7.823, 3.893], [7.919, 12.121, 6.897], [2.13, 9.128, 7.678], [12.173, 13.067, 10.524], [10.795, 2.891, 13.129], [3.165, 8.682, 11.116], [6.935, 2.215, 12.425], [13.333, 14.058, 7.11], [13.609, 2.447, 5.751], [5.491, 9.128, 14.62], [4.917, 5.596, 6.711], [11.205, 1.037, 3.609], [12.966, 6.205, 2.505], [0.732, 2.77, 2.363], [11.937, 6.919, 0.504], [7.263, 5.79, 7.074], [5.491, 4.678, 3.419], [1.825, 0.398, 5.1], [8.38, 4.361, 12.149], [9.413, 14.859, 11.271], [14.369, 9.743, 10.516], [3.786, 5.793, 8.763], [2.131, 0.031, 12.538], [11.438, 3.798, 9.615], [8.834, 9.052, 2.196], [7.446, 12.033, 13.188], [3.303, 1.03, 8.064]], "Te": [[14.393, 1.529, 7.965], [11.231, 5.098, 4.009], [3.951, 0.89, 3.778], [1.538, 12.474, 12.824], [6.401, 5.751, 11.189], [2.202, 12.616, 9.664], [10.816, 3.504, 0.644], [5.121, 12.445, 1.917], [13.863, 6.246, 7.593], [10.905, 6.309, 9.469], [9.577, 10.713, 12.672], [9.244, 0.894, 6.931], [7.877, 3.697, 5.632], [1.128, 5.582, 12.542], [10.722, 9.703, 8.642], [5.528, 10.471, 12.413], [14.53, 10.784, 4.432], [5.025, 8.578, 5.65], [5.849, 14.298, 11.044], [1.063, 8.461, 1.366], [7.916, 8.344, 11.904], [9.846, 11.945, 9.955], [0.264, 6.118, 5.157], [13.024, 10.153, 13.483], [5.28, 2.355, 6.701], [0.004, 3.506, 13.903], [8.905, 9.98, 5.972], [7.256, 7.0, 2.968], [10.301, 13.232, 7.104], [12.938, 13.008, 4.287], [4.07, 6.261, 2.071], [0.678, 9.057, 13.677], [10.195, 6.669, 12.156], [13.792, 12.09, 8.839], [8.703, 0.664, 4.262], [11.98, 9.46, 0.954], [1.171, 5.468, 1.789]]}}, "structure_relaxed_by_dft": {"cubic_cell_side_angstrom": 14.84, "positions_angstrom": {"Ge": [[11.293, 14.658, 1.585], [4.679, 1.28, 9.94], [3.787, 8.226, 8.856], [0.928, 2.525, 4.76], [3.31, 0.096, 14.672], [4.691, 3.061, 13.13], [1.299, 9.911, 9.63], [10.343, 0.404, 13.038], [13.605, 3.998, 10.289]], "Se": [[4.034, 10.571, 1.034], [8.75, 3.707, 1.03], [0.628, 4.138, 8.792], [14.216, 2.139, 11.633], [8.15, 10.876, 3.114], [5.967, 0.251, 5.415], [9.292, 0.049, 0.328], [4.173, 12.349, 9.104], [3.259, 2.608, 11.299], [10.896, 7.097, 5.588], [4.693, 5.45, 13.267], [1.848, 11.562, 3.91], [13.157, 0.549, 0.268], [5.934, 8.969, 8.225], [3.705, 2.408, 0.346], [7.745, 5.767, 0.484], [13.58, 6.066, 11.468], [5.493, 13.968, 14.411], [2.307, 13.939, 1.717], [3.386, 12.15, 5.631], [11.482, 12.53, 2.518], [2.271, 4.328, 5.517], [5.144, 10.871, 4.832], [0.544, 12.579, 0.755], [12.977, 8.132, 5.933], [6.631, 2.404, 9.142], [12.482, 14.135, 13.244], [2.969, 7.965, 3.668], [7.785, 12.008, 6.285], [2.093, 9.17, 7.501], [11.839, 12.792, 10.345], [10.752, 2.778, 12.721], [2.842, 8.688, 11.023], [6.781, 2.081, 12.551], [13.092, 14.133, 7.306], [13.667, 2.553, 5.864], [5.145, 9.009, 14.503], [5.37, 5.61, 7.079], [11.401, 1.455, 3.346], [12.788, 6.357, 2.268], [0.711, 2.567, 2.401], [11.503, 7.265, 0.5], [7.657, 5.815, 8.015], [5.435, 4.99, 3.427], [1.961, 0.398, 5.078], [8.161, 4.145, 12.08], [9.069, 14.571, 11.259], [13.897, 9.356, 10.057], [3.733, 5.825, 8.734], [1.922, 14.683, 12.752], [11.481, 3.692, 9.2], [8.878, 9.4, 1.516], [7.432, 11.716, 13.178], [3.396, 1.215, 7.985]], "Te": [[14.435, 1.563, 8.062], [11.3, 5.154, 3.964], [4.124, 1.091, 3.887], [1.289, 12.216, 13.175], [6.166, 5.495, 11.114], [1.621, 12.519, 9.601], [11.136, 3.788, 0.17], [5.725, 12.395, 1.573], [14.141, 6.303, 7.7], [10.74, 6.145, 9.152], [9.448, 10.439, 12.312], [9.336, 0.885, 6.887], [8.284, 3.977, 6.239], [1.067, 5.561, 12.433], [10.157, 9.495, 8.452], [5.404, 10.37, 12.357], [14.463, 11.016, 4.982], [5.059, 8.448, 5.757], [5.466, 13.77, 10.755], [1.075, 8.289, 1.219], [7.743, 8.05, 11.714], [9.443, 11.803, 9.704], [0.369, 6.058, 5.197], [13.232, 10.884, 14.041], [5.508, 2.455, 6.838], [14.836, 3.421, 13.806], [8.942, 9.873, 5.511], [7.172, 6.751, 2.751], [10.119, 13.038, 6.778], [13.201, 13.463, 4.787], [3.646, 6.273, 1.975], [14.806, 8.684, 13.553], [10.037, 6.475, 11.862], [13.293, 11.576, 8.699], [8.983, 1.194, 4.184], [11.546, 9.753, 1.375], [0.897, 5.101, 1.804]]}}, "structure_as_vasp_had_left_it": {"cubic_cell_side_angstrom": 14.841, "positions_angstrom": {"Ge": [[11.353, 14.78, 1.532], [4.658, 1.294, 9.945], [3.77, 8.178, 8.894], [0.86, 2.546, 4.759], [3.368, 0.056, 14.711], [4.679, 3.051, 13.12], [1.31, 9.915, 9.663], [10.411, 0.467, 12.996], [13.618, 4.055, 10.228]], "Se": [[4.169, 10.589, 1.114], [8.748, 3.672, 0.991], [0.586, 4.277, 8.694], [14.268, 2.198, 11.562], [8.268, 10.822, 3.239], [5.892, 0.257, 5.353], [9.345, 0.141, 0.292], [4.301, 12.309, 9.186], [3.218, 2.594, 11.31], [10.732, 7.088, 5.696], [4.674, 5.448, 13.268], [1.918, 11.378, 3.881], [13.241, 0.62, 0.232], [5.908, 8.939, 8.257], [3.729, 2.383, 0.355], [7.721, 5.728, 0.487], [13.558, 6.101, 11.448], [5.587, 13.972, 14.492], [2.384, 13.858, 1.754], [3.301, 12.097, 5.694], [11.497, 12.576, 2.31], [2.189, 4.38, 5.492], [5.151, 10.936, 4.95], [0.569, 12.573, 0.805], [12.808, 8.156, 5.773], [6.576, 2.452, 9.114], [12.537, 14.172, 13.236], [2.997, 8.01, 3.657], [7.834, 12.04, 6.308], [2.053, 9.087, 7.54], [11.897, 12.885, 10.368], [10.814, 2.842, 12.687], [2.862, 8.686, 11.061], [6.764, 2.085, 12.511], [13.162, 14.126, 7.178], [13.598, 2.592, 5.864], [5.279, 9.049, 14.566], [5.333, 5.615, 7.058], [11.423, 1.459, 3.382], [12.68, 6.08, 2.486], [0.735, 2.566, 2.387], [11.556, 7.054, 0.618], [7.639, 5.818, 7.98], [5.381, 4.957, 3.428], [1.888, 0.416, 5.11], [8.165, 4.182, 12.073], [9.098, 14.616, 11.251], [13.909, 9.461, 10.107], [3.725, 5.775, 8.744], [1.97, 14.641, 12.798], [11.478, 3.71, 9.168], [8.893, 9.389, 1.552], [7.458, 11.777, 13.11], [3.354, 1.196, 7.991]], "Te": [[14.331, 1.503, 8.034], [10.977, 5.066, 4.083], [4.025, 1.122, 3.867], [1.27, 12.186, 13.217], [6.157, 5.517, 11.123], [1.727, 12.516, 9.605], [11.163, 3.772, 0.177], [5.837, 12.435, 1.679], [14.07, 6.369, 7.607], [10.692, 6.146, 9.152], [9.481, 10.445, 12.314], [9.3, 0.905, 6.896], [8.25, 3.96, 6.216], [1.069, 5.634, 12.377], [10.319, 9.571, 8.465], [5.426, 10.384, 12.381], [14.452, 10.896, 4.803], [5.039, 8.457, 5.759], [5.53, 13.837, 10.804], [1.136, 8.297, 1.204], [7.739, 8.097, 11.72], [9.534, 11.883, 9.703], [0.269, 6.071, 5.088], [13.208, 10.843, 14.138], [5.425, 2.443, 6.815], [0.057, 3.463, 13.754], [8.816, 9.769, 5.69], [7.121, 6.708, 2.758], [10.193, 13.078, 6.816], [13.045, 13.228, 4.47], [3.639, 6.311, 1.941], [14.792, 8.677, 13.546], [10.012, 6.472, 11.882], [13.421, 11.774, 8.7], [8.979, 1.172, 4.179], [11.578, 9.512, 1.423], [0.932, 5.111, 1.771]]}}, "notes_on_the_results": {"why_null": "Values of hse06_gap_between_levels_at_gamma_ev that aren't known to be sound are left out. Values of youngs_modulus_gpa, bulk_modulus_gpa and shear_modulus_gpa that aren't known to be sound are left out."}, "run_times": ["melt and quench on a learned NEP in LAMMPS, and an anneal on PET-MAD-S 1.6, 6 runs (100 atoms): 1,211 to 1,573 s each on 4 vCPUs (AMD EPYC).", "r²SCAN+rVV10 relaxation in our DFT code, 6 runs (100 atoms): 98 to 209 s each on 8 vCPUs (AMD EPYC).", "r²SCAN optical spectrum and HSE06 levels in our DFT code, 6 runs (100 atoms): 129 to 276 s each on 16 vCPUs (AMD EPYC, Intel Xeon)."]}